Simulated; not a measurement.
{"formula": "ZrFe4Si2", "space_group": "Pnnm", "property": "surface energy and work function", "of": {"face": "(1 0 0)", "terminations": ["Zr, with Fe at 0.44 Å beneath it as cut", "Fe, with Fe at 0.48 Å and Si at 1.12 Å beneath it as cut"]}, "method": {"name": "r²SCAN on a slab", "program": "dft", "known_error": "In our r²SCAN tests on four faces of Fe and Ni, work functions were 0.25 to 1.0 eV too low, and Fe's mean surface energy matched measurement; other magnets' are untested."}, "notes": ["The slab was started in the crystal's magnetic order, and no other was tried at the face.", "The surface stress is rough: in our test on one face of a metal, it went from 0.8 to 1.9 N/m with the mesh and the thickness.", "The moments are sizes, for each element's outermost atoms, however deep those lie. Each is within a sphere whose radius is about 0.4 of its atom's shortest bond, so a change in that bond at the face changes the value by that alone.", "The cut breaks 20.5 Fe–Fe (2.40 to 2.60 Å), 20.5 Zr–Fe (2.94 to 3.28 Å), 13.7 Fe–Si (2.34 to 2.62 Å) and 10.3 Zr–Si (2.84 to 2.88 Å) bonds per nm², for the two new faces together.", "The slab's two sides differ, so its energy and stress are their means, and any pair of numbers is in the order of the terminations.", "The slab is bare and stoichiometric. A learned potential (PET-OMat) chose its cut and starting positions, from which r²SCAN relaxed it, with its middle held. A reconstruction may have been missed, and no other thickness was tried.", "The remaining notes are on the crystal's structure and ground state.", "r²SCAN puts the magnetic metals Cr, Fe and Co too low in energy beside many of their compounds, so one that has been made can seem unstable, most of all where that element is among its competing phases.", "r²SCAN can give a metal moments that are too large, or that the real one lacks, and can choose the wrong order."], "structure": {"cell": {"a": 6.433, "b": 7.384, "c": 3.958}, "sites": [["Zr", "2a", 0, 0, 0], ["Fe", "4g", 0.1445, 0.3772, 0], ["Fe", "4g", 0.431, 0.1512, 0], ["Si", "4g", 0.2564, 0.6875, 0]], "relaxed_in": "r²SCAN", "starting_structure": "a calculated one from the Materials Project", "slab": {"atoms": 28, "thickness_A": 12.9, "surface_cell": {"a": 3.96, "b": 7.38, "gamma": 90.0}}}, "values": {"mean_surface_energy_J_per_m2": 2.31, "work_function_eV": [3.38, 4.01], "mean_tensile_surface_stress_averaged_over_directions_N_per_m": 1.4, "outer_atoms_move_out_from_slab_middle_A": [{"Zr": -0.42}, {"Fe": -0.2}], "moment_within_spheres_of_topmost_atoms_μB": [{"Fe": 2.69}, {"Fe": 2.75}], "their_moment_within_spheres_in_the_crystal_μB": [{"Fe": 2.32}, {"Fe": 2.32}]}, "ground_state": {"method": "r²SCAN", "program": "dft", "energy_above_hull_meV_per_atom": 19, "magnetic_order": "ferromagnetic"}, "notes_on_the_results": {"notes": ["Another cut of this face gives 2.3 J/m².", "The remaining notes are on the crystal's structure and ground state.", "The crystal's relaxation began in space group P4_2/mnm with 14 atoms in the primitive cell, and didn't keep that symmetry."]}, "run_times": {"this_property": ["The learned potential PET-OMat, first guess at the structure, which DFT may not use (14 atoms): 8 s on 4 vCPUs (Intel Xeon).", "The learned potential PET-OMat, screening and relaxations of candidate slabs, 3 runs (at most 96 atoms): from 55 s (1 face) to 3.1 min (14 faces) on 16 vCPUs (AMD EPYC), summing to 5.0 min.", "r²SCAN relaxation in a fixed cell, 2 runs (spin-polarised, cell with vacuum): 3.3 min (56 atoms, 30 k-points, 6 steps) and 6.1 min (42 atoms, 40 k-points, 11 steps) on 16 vCPUs.", "r²SCAN single point, 4 runs (spin-polarised): from 69 s (14 atoms, 1,176 k-points) to 4.4 min (42 atoms, 84 k-points, cell with vacuum) on 16 vCPUs (Intel Xeon), summing to 11 min.", "r²SCAN relaxation in a fixed cell, 3 runs (spin-polarised, cell with vacuum, 6 steps): from 2.3 min (28 atoms, 60 k-points) to 7.2 min (56 atoms, 30 k-points) on 16 vCPUs (Intel Xeon), summing to 13 min.", "r²SCAN single point, 6 runs (spin-polarised): from 52 s (14 atoms, 1,134 k-points) to 5.0 min (56 atoms, 56 k-points, cell with vacuum) on 16 vCPUs (Intel Xeon), summing to 18 min.", "Together these used 15 vCPU-hours.", "These runs were for 5 cuts of its faces together."]}}